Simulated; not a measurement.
{"formula": "Na2CrHf2Te6", "space_group": "C2/m", "property": "Bader charges", "method": {"name": "r²SCAN+rVV10, with Bader's analysis of the density", "program": "our DFT code", "known_error": "In our tests on over 100 crystals, our DFT code's and VASP's mean charges of an element differed by 0.01 e in the median, and by about 0.3 e at most, in perchlorates, where our DFT code's match a calculation with all the electrons."}, "notes": ["A Bader charge is not an oxidation state: in a salt it's usually smaller, and in an alloy it also counts how the atoms share the space.", "Our own script averages the atoms' charges, and gives any maximum of the density on a bond between two like atoms of a non-metal or metalloid to those atoms.", "Electrons between the atoms, as in an electride, count as an atom's unless the density has a maximum there.", "The values leave out spin–orbit coupling.", "The remaining notes are on the crystal's structure and ground state.", "r²SCAN+rVV10 can give a metal moments that are too large, or that the real one lacks, and can choose the wrong order.", "r²SCAN puts the magnetic metals Cr, Fe and Co too low in energy beside many of their compounds, so this crystal's energy above the hull may be too high."], "caution": "The crystal's structure or ground state is in some doubt; see the notes after the results.", "structure": {"cell": {"a": 7.055, "b": 12.297, "c": 7.84, "beta": 107.57}, "sites": [["Na", "4g", 0, 0.164, 0], ["Cr", "2c", 0, 0, 0.5], ["Hf", "4h", 0, 0.327, 0.5], ["Te", "4i", 0.2559, 0, 0.2884], ["Te", "8j", 0.2485, 0.1635, 0.7257]], "relaxed_in": "r²SCAN+rVV10", "starting_structure": "a calculated one from the Alexandria database"}, "values": {"mean_charges_e": {"Na": 0.85, "Cr": 1.0, "Hf": 1.86, "Te": -1.07}, "mean_basin_volumes_Å3": {"Na": 9.9, "Cr": 13.5, "Hf": 15.0, "Te": 43.3}}, "ground_state": {"method": "r²SCAN+rVV10", "program": "our DFT code", "energy_above_hull_meV_per_atom": 38, "magnetic_order": "ferromagnetic", "kind_of_order_is_decided_in_this_method": false}, "notes_on_the_results": {"notes": ["The remaining notes are on the crystal's structure and ground state.", "The magnetic order is undecided, since the lowest states are too close to rank with confidence.", "The ground state's bands, in r²SCAN+rVV10, touch or overlap only slightly, and that functional can close a real gap."]}, "run_times": {"this_property": ["Our DFT code, r²SCAN+rVV10 single point with Bader charges (11 atoms, 288 k-points, spin-polarised): 90 s on 16 vCPUs (Intel Xeon)."]}}